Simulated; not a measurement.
{"material": "amorphous Zr₇₇Ge₅Te₁₈ oxide", "nominal_atomic_percent": {"Ge": 1.67, "O": 66.67, "Te": 6.0, "Zr": 25.67}, "how_its_cells_were_made": "The learned potential PET-MAD-S 1.6 cooled 6 melts of about 100 atoms (starting temperature 3300 to 4100 K) at 73 to 240 K/ps, with its pressure corrected to DFT's, to 45% of their starting temperature, and then to 300 K in a few ps. VASP, in r²SCAN+rVV10 without spin, then relaxed each glass's atoms and volume at 0 K. Springs kept the hot anions from pairing. So fast a quench leaves more disorder than a real glass has, and the composition may really crystallise or unmix.", "cell": "Number 6 of 6. One cell's values scatter about the glass's.", "atoms_in_the_cell": {"Ge": 2, "O": 66, "Te": 6, "Zr": 25}, "structure": {"method": "A learned potential's quench, last relaxed in r²SCAN+rVV10 by our DFT code.", "cubic_cell_side_angstrom": 10.969, "positions_angstrom": {"Ge": [[0.07, 1.18, 3.99], [1.55, 7.21, 6.06]], "O": [[3.29, 6.78, 0.45], [10.68, 3.58, 7.69], [9.36, 4.81, 5.47], [3.28, 2.8, 3.64], [6.39, 2.9, 3.84], [7.77, 2.24, 10.18], [0.95, 2.4, 5.21], [0.68, 5.74, 1.53], [5.94, 10.61, 10.01], [1.67, 8.83, 2.14], [1.5, 8.45, 7.27], [6.43, 0.6, 1.87], [6.51, 5.56, 10.83], [5.35, 7.83, 9.8], [0.26, 7.52, 4.89], [9.25, 0.49, 1.08], [8.17, 7.15, 4.76], [4.15, 9.53, 1.15], [3.08, 5.82, 2.77], [1.47, 5.6, 6.79], [0.7, 8.28, 10.36], [3.44, 1.31, 1.11], [2.84, 7.29, 4.88], [9.43, 9.67, 5.85], [7.88, 9.51, 3.08], [0.8, 10.54, 8.65], [6.72, 5.04, 5.46], [10.35, 7.96, 2.46], [1.0, 0.15, 0.99], [4.1, 4.78, 5.94], [8.2, 0.37, 8.48], [9.41, 1.41, 4.65], [1.62, 0.25, 3.88], [7.04, 0.43, 4.7], [9.68, 9.84, 10.29], [3.41, 10.22, 5.7], [4.79, 1.55, 5.81], [9.68, 4.18, 0.42], [5.6, 5.43, 3.15], [3.28, 6.76, 8.61], [10.1, 1.23, 7.18], [7.47, 9.27, 0.49], [3.15, 0.74, 9.36], [8.6, 2.61, 2.28], [6.59, 9.99, 6.72], [7.55, 2.33, 6.78], [1.34, 3.27, 0.56], [4.37, 9.7, 8.2], [10.5, 1.91, 9.81], [4.25, 0.36, 3.45], [4.19, 4.55, 10.04], [2.19, 1.07, 6.94], [5.33, 3.76, 7.95], [7.9, 4.34, 8.59], [3.77, 3.75, 1.39], [0.96, 5.0, 4.01], [0.35, 2.37, 2.69], [7.72, 7.91, 8.77], [10.23, 10.57, 3.19], [5.12, 2.16, 10.24], [5.56, 7.23, 6.43], [9.31, 6.81, 0.08], [6.0, 7.37, 1.42], [5.34, 8.68, 3.91], [6.24, 3.58, 1.34], [2.3, 3.34, 8.65]], "Te": [[7.42, 4.09, 2.76], [5.0, 0.77, 8.88], [8.12, 6.01, 6.23], [3.47, 8.03, 10.08], [10.74, 5.63, 10.85], [10.67, 9.0, 8.92]], "Zr": [[5.92, 3.17, 6.07], [6.39, 3.84, 9.85], [1.99, 3.97, 2.53], [1.32, 7.06, 3.05], [10.7, 9.65, 1.25], [4.78, 5.62, 1.24], [0.74, 1.82, 8.17], [4.71, 6.31, 4.76], [8.87, 2.59, 8.43], [3.1, 2.82, 10.57], [6.04, 8.45, 7.88], [2.92, 1.34, 5.03], [8.2, 0.62, 3.03], [3.52, 4.84, 8.03], [0.27, 4.22, 5.77], [9.4, 8.65, 4.14], [5.37, 10.29, 5.07], [10.36, 2.29, 0.85], [8.4, 0.3, 6.37], [7.91, 0.12, 10.44], [7.36, 7.4, 10.7], [2.7, 10.59, 2.04], [5.98, 9.28, 1.98], [4.89, 2.05, 2.27], [2.58, 10.17, 7.52]]}}, "density": {"method": "The volume that VASP's r²SCAN+rVV10 gave after the learned potential's quench.", "known_error": "It was 4% from the measured density (root mean square) in 45 oxide glasses and dense films.", "g_per_cm3": 5.34}, "thermal_conductivity": {"method": "Calculated by the harmonic theory of Allen and Feldman, in r²SCAN+rVV10 without spin, by our plane-wave PAW DFT code. That relaxed the cell's atoms again at its volume, to 0.003 eV/Å, and found its force constants by perturbation theory, at 500 eV and Γ. They were interpolated to 4×4×4 wavevectors, with the long-ranged forces of the Born charges. A mode's diffusivity sums its couplings to the others by the heat flux, and we gave that sum's delta function a Gaussian's standard deviation of 1.1 meV, which is four spacings of the lower half of the modes. The modes have Bose–Einstein statistics, and the structure is frozen at every temperature. Anharmonicity, the long free paths of sound waves, any electrons' heat and a film's interfaces are left out.", "known_error": "It usually reads low, and it failed its check on films. For about 55 bulk oxide glasses at room temperature, it gave a median 0.8 of the measured value, and 0.65 to 1.1 for eight in ten. About a quarter of those were measured as diffusivities, which we multiplied by our own heat capacities. For 19 oxide and nitride films the median was 0.8 too, but that range was 0.5 to 1.6, and it predicted the changes between one laboratory's films no better than assuming none. In–Zn and In–Ga–Zn oxides read 0.45 to 0.75, and no oxide of Hf or Zr could be checked. Other temperatures are nearly unchecked, and the cold values can be much lower still, as Si₃N₄'s was at 100 K.", "cautions": ["Some of these results are doubtful; see the notes after them."], "at_300_k_w_per_m_k": 0.863, "along_x_y_and_z_at_300_k_w_per_m_k": [0.877, 0.857, 0.855], "by_temperature_w_per_m_k": {"100 K": 0.431, "150 K": 0.599, "200 K": 0.719, "250 K": 0.803, "300 K": 0.863, "400 K": 0.937, "500 K": 0.978, "600 K": 1.0}, "notes_on_the_results": {"cautions": ["In this cell, some interpolated modes away from Γ are imaginary, and are left out."]}}, "dielectric_response": {"method": "Perturbation theory in r²SCAN+rVV10 by our DFT code, on a shifted 2×2×2 mesh, with the ions' part from the harmonic modes at Γ. One soft mode can dominate that part in a cell.", "known_error": "These weren't themselves checked against measurements. In 356 oxide cells both constants were a median 2% above those of a method in VASP, whose static constant erred by about 25% against measured oxides. That one was 1.6 to 1.8 times too high for five of nine films with much La or Zr, and only 0.4 to 0.6 of the four highest measured constants, those of Nb₂O₅, SrTa₂O₆, LaLuO₃ and a bismuth borate.", "electronic_dielectric_constant": 4.49, "static_dielectric_constant": 20.6, "mean_born_charges_e": {"Ge": 3.79, "O": -2.45, "Te": 3.97, "Zr": 5.21}}, "notes_on_the_results": {"remarks": ["1 of the 6 melts showed Bragg peaks at first, and ended amorphous only when cooled again, faster."]}, "run_times": ["r²SCAN+rVV10 relaxation, perturbation theory with a field and Allen–Feldman sums in our DFT code (99 atoms): 655 s on 16 vCPUs (AMD EPYC)."]}